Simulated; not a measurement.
{"formula": "Ca3InH2", "space_group": "Cmcm", "property": "Bader charges", "method": {"name": "r²SCAN, with Bader's analysis of the density", "program": "our DFT code", "known_error": "In our tests on over 100 crystals, our DFT code's and VASP's mean charges of an element differed by 0.01 e in the median, and by about 0.3 e at most, in perchlorates, where our DFT code's match a calculation with all the electrons."}, "notes": ["A Bader charge is not an oxidation state: in a salt it's usually smaller, and in an alloy it also counts how the atoms share the space.", "Our own script averages the atoms' charges, and gives any maximum of the density on a bond between two like atoms of a non-metal or metalloid to those atoms.", "Electrons between the atoms, as in an electride, count as an atom's unless the density has a maximum there."], "caution": "The crystal's structure or ground state is in some doubt; see the notes after the results.", "values": {"mean_charges_e": {"Ca": 1.35, "In": -2.41, "H": -0.82}, "mean_basin_volumes_Å3": {"Ca": 16.3, "In": 63.9, "H": 11.9}}, "structure": {"cell": {"a": 8.928, "b": 11.462, "c": 5.345}, "sites": [["Ca", "4c", 0, 0.1081, 0.25], ["Ca", "8g", 0.2057, 0.3905, 0.25], ["In", "4c", 0, 0.6892, 0.25], ["H", "8e", 0.1499, 0, 0]], "relaxed_in": "r²SCAN", "starting_structure": "a calculated one, made by putting other elements into a structure from the Materials Project or the Crystallography Open Database and relaxing it with the learned potential PET-OMat"}, "ground_state": {"method": "r²SCAN", "program": "our DFT code", "energy_above_hull_meV_per_atom": 5, "magnetic_order": "ferromagnetic"}, "notes_on_the_results": {"notes": ["The remaining notes are on the crystal's structure and ground state.", "DFT often gives a metal weak moments that the real one lacks, so this one's may not be real."]}, "run_times": {"this_property": ["Our DFT code, r²SCAN single point with Bader charges (12 atoms, 360 k-points, spin-polarised): 54 s on 16 vCPUs (Intel Xeon)."]}}